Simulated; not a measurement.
{"material": "amorphous Al₆₂Hf₃₈ oxide", "family": "amorphous high-κ oxides", "design": {"base": "Hf", "second": "Al", "second_percent": 62, "third": null, "third_percent": 0, "fourth": null, "fourth_percent": 0, "nitrogen": 0}, "nominal_atomic_percent": {"Al": 23.05, "Hf": 14.13, "O": 62.83}, "method": "One cell of this glass, which learned potentials quenched from the melt and DFT then relaxed. One cell's values scatter about the glass's. Springs kept the hot anions from pairing. So fast a quench leaves more disorder than a real glass has, and the composition may really crystallise or unmix. VASP then calculated the cells in r²SCAN+rVV10 at one k-point, without spin. A cell counts as relaxed if no force is over 0.15 eV/Å. A learned potential proposes how the ions follow a strain or a field, and directions in which it slides are pinned. That can leave one cell's modulus a fifth too high. The moduli are Voigt's averages, an upper bound. Neighbours are counted within 1.32 times the cation's usual distance to its three nearest anions, and their means are over the cations. The mean bond length averages each kind of bond's median. The formation energy is from the elements' crystals and molecules, whose runs had their own cutoff and k-meshes, with no correction. The electrons' responses are plain r²SCAN's. The spectrum is of independent electrons on a finer mesh, with the empty bands raised by HSE06's shift. Tauc's line is fitted where α is 30,000 to 200,000 per cm, and no gap is given where it ends well below the cells' lowest transitions. The index is at 633 nm, from ε∞ in a finite field, with that spectrum's dispersion.", "check_against_measurements": {"summary": "Against measurements on dense films and bulk glasses of oxides and oxynitrides, this method's mean error, and its root-mean-square error in a change, were: density 1% low and 5% (45 cases); Young's modulus 18% low and 21% (29 cases); index 1% high and 3% (34 cases); dielectric constant κ 3% low and 37% (76 cases); Tauc gap 13% low and 23% (31 cases, and 1 with no value). Over amorphous materials of all sorts, they were 1% high and 2% for 50 bond lengths, and 1% high and 13% for 53 coordination numbers. No formation energy or thermal conductivity was compared.", "properties": {"density": {"bar": "met", "least_change_taken_as_resolved": "12%"}, "Young's modulus": {"bar": "missed, with an error in a change of 21% (23% among films), against a bar of 11% and 64% for predicting no change", "least_change_taken_as_resolved": "26%"}, "refractive index": {"bar": "missed, with an error in a change of 4.1% among films, against a bar of 3.5% and 19% for predicting no change", "least_change_taken_as_resolved": "7%"}, "dielectric constant κ": {"bar": "missed, with an error in a change of 37% (45% among films), against a bar of 15% and 90% for predicting no change", "least_change_taken_as_resolved": "57%"}, "Tauc gap": {"bar": "missed, with an error in a change of 23%, against a bar of 9% and 39% for predicting no change", "least_change_taken_as_resolved": "26%"}, "mean bond length": {"bar": "missed, with an error in a change of 2.7% among films, against a bar of 2% and 22% for predicting no change", "least_change_taken_as_resolved": "4%"}, "mean coordination number": {"bar": "missed, with an error in a change of 13% (15% among films), against a bar of 10% and 69% for predicting no change", "least_change_taken_as_resolved": "17%"}}}, "atoms_in_the_cell": {"Al": 22, "Hf": 14, "O": 61}, "density_g_per_cm3": 6.329, "youngs_modulus_gpa": 181.918, "mean_coordination": 5.556, "mean_bond_length_angstrom": 1.974, "formation_energy_ev_per_atom": -3.442, "static_dielectric_constant": 14.337, "refractive_index": 1.891, "tauc_gap_ev": 5.829, "bulk_modulus_gpa": 151.151, "shear_modulus_gpa": 70.0, "electronic_dielectric_constant": 3.5, "hse06_gap_between_levels_at_gamma_ev": 5.155, "failures": [], "structure_from_the_learned_potential": {"cubic_cell_side_angstrom": 10.234, "positions_angstrom": {"Al": [[7.545, 1.886, 9.168], [10.16, 7.847, 0.95], [5.258, 7.983, 5.059], [9.832, 0.507, 9.484], [2.649, 7.808, 2.639], [7.957, 9.811, 1.317], [9.849, 4.875, 5.97], [1.512, 4.015, 3.354], [7.412, 6.258, 5.092], [0.01, 6.234, 3.46], [9.971, 3.056, 8.276], [7.227, 3.381, 6.212], [8.281, 3.532, 3.67], [7.64, 8.904, 6.899], [4.404, 1.13, 9.596], [2.732, 3.797, 6.228], [4.694, 3.564, 8.178], [5.073, 9.174, 1.373], [0.37, 8.337, 8.234], [2.195, 1.282, 4.148], [1.852, 10.156, 1.31], [2.144, 1.126, 8.368]], "Hf": [[4.674, 8.489, 8.295], [9.813, 1.364, 6.073], [6.088, 3.211, 1.379], [1.915, 5.798, 8.79], [2.402, 6.725, 5.686], [4.625, 6.056, 0.174], [2.522, 2.875, 0.831], [7.463, 6.503, 1.919], [4.157, 5.499, 3.34], [7.318, 5.539, 8.396], [7.165, 0.688, 3.975], [9.332, 4.144, 0.563], [4.881, 0.847, 6.295], [9.896, 9.014, 4.19]], "O": [[8.52, 5.822, 6.633], [5.808, 9.664, 4.75], [4.099, 7.81, 6.458], [5.535, 4.372, 9.687], [7.959, 5.711, 0.065], [5.912, 6.594, 4.004], [0.945, 8.346, 2.538], [8.118, 0.33, 10.0], [5.001, 9.722, 9.963], [5.912, 6.926, 8.805], [1.791, 2.916, 4.762], [0.656, 7.349, 9.686], [3.55, 7.611, 4.133], [4.529, 2.063, 0.969], [8.903, 8.374, 7.936], [3.587, 0.657, 4.874], [0.718, 3.643, 1.791], [9.904, 6.183, 1.707], [1.908, 1.283, 2.419], [4.105, 2.69, 6.603], [7.788, 2.617, 0.615], [3.403, 7.267, 9.351], [6.187, 4.294, 7.256], [0.86, 0.22, 4.865], [5.82, 1.926, 8.705], [0.179, 2.205, 9.848], [3.365, 4.825, 7.736], [1.788, 5.797, 3.587], [1.145, 2.244, 7.289], [6.796, 7.588, 6.059], [6.715, 2.47, 3.153], [8.085, 4.481, 2.227], [8.755, 10.064, 2.906], [5.614, 5.091, 1.92], [5.775, 7.542, 1.255], [0.297, 4.616, 9.053], [6.687, 1.773, 5.794], [3.425, 6.539, 1.785], [1.28, 5.009, 6.45], [9.173, 3.328, 6.519], [6.384, 10.109, 2.106], [8.405, 8.142, 1.152], [8.587, 9.851, 5.593], [0.791, 10.084, 8.237], [3.602, 5.071, 5.221], [3.646, 0.205, 7.88], [8.524, 6.997, 3.781], [9.884, 4.597, 4.184], [8.897, 1.339, 7.945], [2.841, 4.785, 0.094], [7.31, 4.456, 4.827], [3.222, 3.774, 2.637], [2.506, 0.771, 10.162], [3.311, 2.551, 9.015], [3.333, 9.223, 1.849], [8.272, 3.632, 8.797], [6.142, 9.666, 7.425], [0.254, 9.704, 0.603], [8.919, 2.021, 4.372], [0.487, 7.347, 4.949], [1.577, 7.41, 7.37]]}}, "structure_relaxed_by_dft": {"cubic_cell_side_angstrom": 10.22, "positions_angstrom": {"Al": [[7.542, 1.88, 9.148], [10.124, 7.815, 0.945], [5.255, 7.973, 5.047], [9.828, 0.493, 9.488], [2.598, 7.74, 2.65], [7.914, 9.784, 1.321], [9.854, 4.883, 5.939], [1.496, 4.022, 3.351], [7.42, 6.257, 5.089], [0.043, 6.275, 3.423], [9.959, 3.055, 8.26], [7.233, 3.389, 6.216], [8.27, 3.529, 3.658], [7.626, 8.897, 6.899], [4.398, 1.139, 9.581], [2.737, 3.79, 6.215], [4.699, 3.569, 8.156], [5.025, 9.155, 1.39], [0.377, 8.315, 8.222], [2.182, 1.274, 4.145], [1.868, 10.167, 1.29], [2.141, 1.134, 8.351]], "Hf": [[4.659, 8.481, 8.296], [9.802, 1.371, 6.054], [6.085, 3.212, 1.365], [1.912, 5.789, 8.778], [2.424, 6.715, 5.689], [4.625, 6.05, 0.163], [2.516, 2.885, 0.819], [7.44, 6.487, 1.927], [4.159, 5.485, 3.327], [7.314, 5.549, 8.38], [7.149, 0.695, 3.966], [9.321, 4.151, 0.564], [4.887, 0.844, 6.292], [9.852, 8.976, 4.212]], "O": [[8.525, 5.817, 6.622], [5.803, 9.654, 4.763], [4.107, 7.803, 6.449], [5.536, 4.357, 9.668], [7.927, 5.702, 0.064], [5.933, 6.592, 3.982], [0.856, 8.196, 2.582], [8.115, 0.325, 9.997], [4.963, 9.713, 9.967], [5.896, 6.922, 8.802], [1.786, 2.914, 4.753], [0.644, 7.322, 9.672], [3.563, 7.593, 4.119], [4.522, 2.063, 0.966], [8.892, 8.359, 7.934], [3.574, 0.651, 4.876], [0.716, 3.641, 1.783], [9.857, 6.134, 1.678], [1.907, 1.288, 2.414], [4.109, 2.69, 6.592], [7.785, 2.614, 0.605], [3.389, 7.268, 9.349], [6.176, 4.313, 7.234], [0.845, 0.221, 4.854], [5.813, 1.919, 8.682], [0.197, 2.194, 9.828], [3.377, 4.842, 7.717], [1.813, 5.814, 3.569], [1.15, 2.243, 7.272], [6.791, 7.574, 6.061], [6.696, 2.475, 3.149], [8.054, 4.467, 2.222], [8.724, 10.028, 2.908], [5.61, 5.086, 1.906], [5.758, 7.54, 1.254], [0.292, 4.612, 9.042], [6.691, 1.78, 5.793], [3.43, 6.526, 1.774], [1.292, 5.0, 6.445], [9.176, 3.332, 6.493], [6.344, 10.099, 2.109], [8.378, 8.123, 1.148], [8.563, 9.842, 5.599], [0.797, 10.062, 8.24], [3.602, 5.051, 5.202], [3.639, 0.208, 7.866], [8.534, 7.012, 3.778], [9.901, 4.615, 4.153], [8.895, 1.341, 7.935], [2.838, 4.786, 0.088], [7.33, 4.46, 4.825], [3.21, 3.775, 2.626], [2.514, 0.784, 10.136], [3.31, 2.566, 8.995], [3.267, 9.174, 1.855], [8.254, 3.629, 8.761], [6.137, 9.656, 7.435], [0.279, 9.669, 0.628], [8.911, 2.019, 4.345], [0.497, 7.33, 4.987], [1.595, 7.402, 7.37]]}}, "run_times": ["melt and quench on the learned potential PET-MAD-S 1.6 (with VASP's single points, to correct its pressure), 2 runs (97 atoms): 5,755 to 5,774 s each on 4 vCPUs (Intel Xeon).", "r²SCAN+rVV10 relaxation in VASP, 6 runs (97 to 102 atoms): 198 to 741 s each on 16 vCPUs (AMD EPYC, Intel Xeon).", "r²SCAN response to a field in VASP, 4 runs (97 to 102 atoms): 584 to 1,551 s each on 16 vCPUs (AMD EPYC, Intel Xeon).", "r²SCAN+rVV10 force constants in VASP, 4 runs (97 to 102 atoms): 416 to 525 s each on 16 vCPUs (AMD EPYC, Intel Xeon).", "r²SCAN+rVV10 elastic constants in VASP, 6 runs (97 to 102 atoms): 603 to 1,373 s each on 16 vCPUs (AMD EPYC, Intel Xeon).", "HSE06 levels in VASP, 4 runs (97 to 102 atoms): 119 to 205 s each on 16 vCPUs (AMD EPYC).", "r²SCAN optical spectrum in VASP, 4 runs (97 to 102 atoms): 352 to 506 s each on 16 vCPUs (AMD EPYC, Intel Xeon).", "melt and quench on the learned potential PET-MAD-S 1.6, 4 runs (97 to 102 atoms): 4,999 to 9,044 s each on 4 vCPUs (AMD EPYC)."]}